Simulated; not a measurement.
{"fragment": "Si3H8", "formula": "Si3H8", "covered_by": "(CH3)3CN*, 4 in the cell, or 2.4 a nm²", "face": "tetragonal MoSi₂(112)", "about": "Part of a network of reactions for the thermal atomic layer deposition of MoSi2 on itself. The slab was cut from the crystal at rev-vdW-DF2's lattice (a = 3.215, c = 7.867 Å), and is 8.3 Å thick, with its lowest 57% of atoms held and Si outermost. In rev-vdW-DF2 it had the lowest surface energy of 19 endings of 9 low-index faces that aren't polar, each in its smallest cell, at chemical potentials midway between those of the film's equilibria with its two neighbouring solids. In rev-vdW-DF2's tests of this slab with Cl, CO and an adatom, a finer k-mesh than the energies' moved an energy of adsorption by up to 0.02 eV (1.8%), a wider cell (where the site was the same) by 0.03 eV (2.3%), and more held layers by 0.09 eV (7.4%), where the percentages are of those energies' mean size. Its outer atoms shift off their symmetric places, in patterns that lie within 0.02 eV a cell of one another. The film is taken to be this form of the crystal, though it may grow in another, or be amorphous.", "method": "Plane-wave PAW DFT in our DFT code. rev-vdW-DF2 made the structures and vibrations, from starts that learned potentials proposed, and r²SCAN+rVV10, optB88-vdW and RPBE are single points on those structures. optB88-vdW is close kin to rev-vdW-DF2, so their agreement shows little. RPBE has no dispersion, so it binds large fragments too weakly, to the slab and to each other. A star marks what is adsorbed. Energies are electronic, with no zero-point energy unless they say so. PET-MAD ran with D3 dispersion. The slab is Mo32Si80, with its lowest 64 atoms held, in a cell of 1.65 nm² by 30 Å, with a dipole correction. Its k-mesh is 2×2 shifted for structures and 2×2 shifted for energies, which are extrapolated from a Gaussian smearing of 0.2 eV. Each energy had a search for lower electronic states. rev-vdW-DF2's also tested for a magnet, and the other methods have spin only where it found one. In a bond or a structure the slab's atoms are marked (s) and the layer's (l), and z is from the slab's highest atom under the layer alone. Atoms count as bonded within 1.22 times the sum of their covalent radii plus 0.1 Å, and hollows of different stacking aren't told apart. Wavenumbers are with the slab held still, so by the reduced mass the stretch of a bond to one of its atoms is too low, by up to about half where that atom is much the lighter. The layer is held still too, so the stretch of a heavy atom's bond to one of its light atoms can be several times too low. The layer's copies are spectators, and whatever the equation names is added to them. Every structure has that same count, which stay whole on the slab but are arranged anew, and its energy is taken against the layer alone, as its own search arranged it, which needn't be the lowest way. What is added can squeeze the spectators into the rest of a small cell, which can cost more than on a wide face at this coverage. Only a metal atom that is added, bare or in a complex, may bond to spectators, and not if one of its ligands is their like. Any other bond to one counts as another species, and so as another step. Whether such a layer would form, or last at a process's temperature, isn't tested here.", "the_layer_alone_in_rev-vdW-DF2": {"copies_by_their_bonds": {"N to 1 Mo and 2 Si": 4}}, "known_errors": ["Against 9 binding energies of H, O and small molecules on Ru, Rh and Ir, derived from measurements, the mean absolute error was 0.33 eV (29% of the mean size) in rev-vdW-DF2, 0.49 (43%) in r²SCAN+rVV10, 0.33 (29%) in optB88-vdW and 0.29 (25%) in RPBE. In rev-vdW-DF2, all of them were too strong. RPBE's error is mostly that of NH₃ and two alkanes, which it binds too weakly or not at all. In rev-vdW-DF2, 7 differences between them of over 0.2 eV (0.61 on average) were 25% off, and 100% had the right sign. So rev-vdW-DF2 missed our pass mark (0.2 eV and 25%, with differences under 50% off and 85% right in sign). Trends between faces are barely tested. No measured case had a halogen, a precursor or a large ligand, or was on Mo or a compound.", "That check is of clean faces. Among spectators only two values were checked, water's binding among O on Ru and CO's barrier to burning among O on Rh (with 0.44 of a layer, against the measured 0.5), and the mean absolute error was 0.18 eV (20% of the mean size) in rev-vdW-DF2, 0.33 (37%) in r²SCAN+rVV10, 0.18 (21%) in optB88-vdW and 0.27 (30%) in RPBE. These are too few for a pass.", "A lower arrangement may exist. A fragment that is no step's reactant has seldom had such a start.", "Of 161 random states and tops on covered faces, a search twice as long from another seed found one lower by over 0.1 eV for 29 (18%), by 1.12 eV at most, and only a higher one for 25. It found one for 1 of the 2 that had none.", "In 14 random cases with no spin in the narrower cells, VASP's r²SCAN+rVV10 gave the saddles' heights over their two ends within 0.008 eV of this program's on average (1.0% of their mean size), and 0.04 eV at worst."], "search": "The learned potential PET-MAD relaxed 56 starts, and then 32 changes to the lowest. The starts brought the free molecule down onto the layer or into a hole in it, or took its poses from the clean face, so a lower form may lie behind a barrier. Some were set aside, as it bonded to a spectator (4 starts). Another learned potential relaxed the lowest again. DFT relaxed 4 of the proposed structures.", "reaction": "Si3H8(g) → Si3H8*", "its_energy_eV": {"covered": {"rev-vdW-DF2": -0.41, "r²SCAN+rVV10": -0.39, "optB88-vdW": -0.57, "RPBE": 0.27, "range": "0.84 eV, 205% of their mean size (0.18 eV without RPBE)", "signs": "differ, but only by RPBE's"}, "clean": {"rev-vdW-DF2": -0.55, "r²SCAN+rVV10": -0.53, "optB88-vdW": -0.64, "RPBE": 0.28}}, "rise_from_the_clean_face_eV": {"rev-vdW-DF2": 0.14, "r²SCAN+rVV10": 0.14, "optB88-vdW": 0.08, "RPBE": -0.01, "range": "0.15 eV, of values near zero (0.06 eV without RPBE)", "signs": "too near zero to tell"}, "in_rev-vdW-DF2": {"bonded": "it lies clear of the slab", "bonded_on_the_clean_face": "no bond to the slab", "bonds_to_the_slab_Å": "none, and the nearest contact is 3.73 Å", "own_bonds_Å": {"Si1–H2": 1.5, "Si1–H3": 1.49, "Si1–H4": 1.5, "Si1–Si5": 2.35, "Si5–H6": 1.5, "Si5–H7": 1.5, "Si5–Si8": 2.35, "Si8–H9": 1.49, "Si8–H10": 1.49, "Si8–H11": 1.49}, "bader_charge_e": 0.01, "bader_charges_e": {"Si1": 1.92, "Si5": 1.31, "Si8": 1.92}, "work_function_eV": {"the_layer_alone": 3.35, "with_it": 3.46}, "wavenumbers_cm-1": "35 42 45 51 68 85 108 129 148 329 383 409 422 452 551 573 680 686 846 859 895 914 918 920 926 2129 2140 2140 2146 2150 2155 2157 2162", "to_the_nearest_spectators_Å": ["H11–H(l) 2.40", "Si1–H(l) 3.17", "Si8–H(l) 3.30"], "structure_Å": "Si1 0.00 0.00 5.88; H2 -0.05 -0.68 7.20; H3 -1.29 -0.24 5.17; H4 0.14 1.47 6.12; Si5 1.86 -0.80 4.69; H6 1.84 -2.30 4.68; H7 1.86 -0.33 3.27; Si8 3.77 -0.05 5.84; H9 3.64 1.41 6.13; H10 3.87 -0.77 7.14; H11 5.03 -0.26 5.07; H(l) 5.40 -1.97 3.43; H(l) -0.03 2.31 3.70; H(l) 3.80 2.53 3.78"}, "notes": ["Some of the clean face's values are from a cell of another width."], "run_times": ["a search for a fragment's layers with the learned potential PET-MAD (224 atoms): 6,146 s on 16 vCPUs (AMD EPYC).", "anneals by molecular dynamics, and relaxations with a learned potential, and not DFT (168 atoms): 145 s on one shared H100.", "relaxations with a learned potential, and not DFT, 2 runs (168 to 179 atoms): 2 to 3 s each on one shared H100.", "rev-vdW-DF2 relaxation of a slab in our DFT code, 6 runs (168 to 179 atoms): 158 to 1,428 s each on 16 vCPUs (AMD EPYC, Intel Xeon).", "rev-vdW-DF2 single point on a slab in our DFT code, with a search for lower electronic states, 4 runs (168 to 179 atoms): 95 to 366 s each on 16 vCPUs (AMD EPYC, Intel Xeon).", "a search for a fragment's poses with the learned potential PET-MAD (123 atoms): 617 s on 16 vCPUs (AMD EPYC).", "a search for a fragment's poses among spectators with the learned potential PET-MAD (179 atoms): 843 s on 16 vCPUs (Intel Xeon).", "r²SCAN+rVV10 single point on a slab in our DFT code, with a search for lower electronic states, 2 runs (168 to 179 atoms): 129 to 254 s each on 16 vCPUs (AMD EPYC).", "optB88-vdW single point on a slab in our DFT code, with a search for lower electronic states, 2 runs (168 to 179 atoms): 49 to 50 s each on 16 vCPUs (AMD EPYC).", "RPBE single point on a slab in our DFT code, with a search for lower electronic states, 2 runs (168 to 179 atoms): 55 to 81 s each on 16 vCPUs (AMD EPYC, Intel Xeon).", "rev-vdW-DF2 force constants of an adsorbate by finite differences in our DFT code, 2 runs (179 atoms): 709 to 947 s each on 16 vCPUs (AMD EPYC, Intel Xeon)."]}